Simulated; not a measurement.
{"material": "amorphous Al₀.₆Zr₀.₄O₁.₇ on monolayer MoSe₂", "family": "amorphous insulators on monolayer channels", "design": {"channel": "MoSe2", "host": "Al", "guest": "Zr", "share": 0.4, "nitrogen": 0}, "what": "one cell of amorphous Al₀.₆Zr₀.₄O₁.₇", "formula": "Al24Zr16O68", "method": "Quenched from the melt with the learned potential PET-MAD, which also gave the vibrations, and relaxed with its cell in r²SCAN (our DFT code). The gap with vibrations is from one snapshot, so its difference from the gap at rest is noisy. A gap is at Γ. It passes over one filled level for every 20 anions, and up to as many empty ones that are spread over fewer than ten atoms. The optical permittivity is from r²SCAN in VASP.", "check_against_measurements": {"summary": "This method failed its check, against 20 barriers for holes by photoemission on MoS₂ and WS₂ of one or more layers. A change of insulator was 1.31 eV off (root mean square), where 0.5 was allowed and predicting no change gives 1.28. The values were 1.0 eV off, and the worst, one each of TiO₂ and ZnO, 2.5 eV. Three changes of channel on silica were 0.95 eV off, against 0.57. Six conduction edges by internal photoemission were from 0.4 eV too low to 1.4 eV too high. These figures are from before hydrogen was tethered to the anions in the melt. The channel's gap, which the barrier for electrons subtracts, is unchecked, as are the density, the permittivity and the bonds.", "properties": {}}, "caveats": ["By our own rule, a cell is partly crystallised if its cations' strongest Bragg peak is over half a perfect crystal's. Glassy ones have 0.15 to 0.4 of it, and some lie between.", "The hybrid's gaps of these glasses can miss those of real films by about 2 eV either way. Silica's is 9.9 eV against a measured 8.9 (Afanas'ev and Stesmans, 2000)."], "quench_ps": 14.4, "partly_crystallised": false, "density_g_cm3": 3.977, "optical_permittivity_zz": 3.393, "gap_ev": {"r2scan": 4.849, "hse06": 5.981, "dielectric_dependent_pbe0": 7.194, "dielectric_dependent_pbe0_with_vibrations": 6.658}, "cations": {"Al": {"anions_around": 4.542, "median_bond_angstrom": 1.811}, "Zr": {"anions_around": 6.5, "median_bond_angstrom": 2.137}}, "largest_force_left_ev_angstrom": 0.053, "structure_from_learned_potential": {"lattice_angstrom": [[11.071, 0.0, 0.0], [0.0, 11.071, 0.0], [0.0, 0.0, 11.071]], "sites_fractional": [["Zr", 0.4476, 0.1339, 0.4274], ["O", 0.628, 0.9193, 0.9982], ["O", 0.0884, 0.5013, 0.5301], ["Zr", 0.2947, 0.8282, 0.3982], ["Al", 0.2495, 0.4532, 0.5466], ["Zr", 0.0494, 0.9818, 0.8228], ["O", 0.006, 0.3854, 0.748], ["Al", 0.378, 0.5405, 0.294], ["Al", 0.3067, 0.8845, 0.9767], ["O", 0.9763, 0.0543, 0.9895], ["Al", 0.6075, 0.5208, 0.7447], ["O", 0.6494, 0.6356, 0.1829], ["O", 0.5776, 0.8622, 0.2205], ["Al", 0.9321, 0.7607, 0.3697], ["Al", 0.2668, 0.1408, 0.9387], ["Al", 0.5599, 0.4348, 0.5055], ["Zr", 0.1054, 0.6817, 0.604], ["O", 0.4065, 0.121, 0.241], ["Al", 0.4836, 0.5379, 0.9951], ["O", 0.4978, 0.6398, 0.7221], ["O", 0.512, 0.4983, 0.3623], ["O", 0.3664, 0.8465, 0.829], ["O", 0.5431, 0.6956, 0.9664], ["Zr", 0.8179, 0.9521, 0.0121], ["O", 0.1814, 0.3143, 0.5998], ["O", 0.7669, 0.007, 0.1807], ["Al", 0.7626, 0.1894, 0.7738], ["O", 0.763, 0.2903, 0.2266], ["O", 0.2944, 0.3823, 0.7963], ["O", 0.102, 0.4798, 0.9454], ["O", 0.926, 0.653, 0.4852], ["O", 0.6132, 0.0889, 0.331], ["O", 0.4015, 0.9655, 0.4487], ["O", 0.6667, 0.5715, 0.5084], ["Zr", 0.5603, 0.0486, 0.8761], ["O", 0.8509, 0.4406, 0.5961], ["O", 0.4069, 0.432, 0.5859], ["O", 0.6047, 0.1753, 0.7491], ["O", 0.1279, 0.2173, 0.8913], ["Al", 0.6541, 0.87, 0.607], ["O", 0.3406, 0.5911, 0.9099], ["O", 0.951, 0.9288, 0.6634], ["O", 0.5821, 0.2844, 0.4427], ["Zr", 0.9081, 0.0487, 0.5331], ["Al", 0.699, 0.2234, 0.3581], ["O", 0.9556, 0.3022, 0.0866], ["O", 0.7248, 0.9959, 0.5346], ["Zr", 0.5505, 0.0387, 0.1524], ["O", 0.6082, 0.3901, 0.6556], ["Al", 0.8908, 0.7943, 0.7373], ["O", 0.7565, 0.5592, 0.7669], ["O", 0.6151, 0.167, 0.0317], ["Al", 0.9987, 0.4533, 0.0663], ["O", 0.2453, 0.5778, 0.6625], ["O", 0.3867, 0.1759, 0.6026], ["Zr", 0.0651, 0.5417, 0.3477], ["O", 0.8713, 0.1893, 0.6596], ["O", 0.0589, 0.1468, 0.5204], ["O", 0.2598, 0.8077, 0.5771], ["O", 0.4019, 0.6977, 0.3292], ["O", 0.264, 0.1768, 0.4153], ["O", 0.2375, 0.771, 0.0581], ["Al", 0.26, 0.8895, 0.7113], ["O", 0.8498, 0.5088, 0.0755], ["O", 0.4168, 0.9888, 0.0275], ["O", 0.7581, 0.0583, 0.8651], ["O", 0.9595, 0.6557, 0.7078], ["O", 0.2093, 0.9304, 0.2786], ["Al", 0.8138, 0.6444, 0.1596], ["Al", 0.3639, 0.5324, 0.7617], ["Al", 0.6261, 0.7723, 0.0871], ["Zr", 0.7268, 0.3362, 0.0487], ["O", 0.5946, 0.8209, 0.468], ["O", 0.2044, 0.9927, 0.9246], ["Al", 0.0541, 0.1786, 0.0542], ["Zr", 0.2148, 0.1031, 0.2583], ["O", 0.1286, 0.8204, 0.7697], ["Al", 0.9231, 0.2534, 0.2701], ["O", 0.2011, 0.0377, 0.6863], ["Al", 0.2173, 0.1589, 0.5744], ["O", 0.4038, 0.1625, 0.8625], ["O", 0.7902, 0.7745, 0.0695], ["O", 0.9844, 0.3743, 0.3604], ["Al", 0.5047, 0.7647, 0.8202], ["Zr", 0.5983, 0.6713, 0.3617], ["O", 0.5037, 0.4539, 0.8475], ["Al", 0.8109, 0.6047, 0.5937], ["O", 0.9128, 0.9186, 0.3937], ["O", 0.8459, 0.1823, 0.4037], ["O", 0.2173, 0.1749, 0.087], ["O", 0.2544, 0.4918, 0.3808], ["O", 0.7706, 0.7516, 0.3301], ["O", 0.112, 0.5063, 0.1693], ["O", 0.578, 0.893, 0.748], ["Zr", 0.2237, 0.5979, 0.0434], ["O", 0.1204, 0.724, 0.4096], ["O", 0.9158, 0.8589, 0.8786], ["O", 0.7633, 0.7627, 0.6477], ["Al", 0.8544, 0.4332, 0.7593], ["Zr", 0.7232, 0.9281, 0.3484], ["Al", 0.139, 0.3669, 0.8306], ["O", 0.3757, 0.5359, 0.1318], ["O", 0.7867, 0.3242, 0.862], ["O", 0.5945, 0.4379, 0.0559], ["Zr", 0.9936, 0.3288, 0.5601], ["O", 0.0365, 0.1484, 0.2248], ["O", 0.953, 0.6599, 0.2438], ["Zr", 0.455, 0.2909, 0.7256]]}, "structure_after_r2scan": {"lattice_angstrom": [[11.291, -0.323, 0.199], [-0.323, 10.932, -0.026], [0.199, -0.026, 10.821]], "sites_fractional": [["Zr", 0.4466, 0.1419, 0.4328], ["O", 0.6231, 0.9227, 0.0041], ["O", 0.0848, 0.4996, 0.527], ["Zr", 0.3016, 0.8292, 0.3907], ["Al", 0.244, 0.4528, 0.538], ["Zr", 0.0561, 0.9807, 0.8275], ["O", 0.9992, 0.3879, 0.7497], ["Al", 0.3726, 0.5313, 0.2885], ["Al", 0.2995, 0.8901, 0.9869], ["O", 0.9712, 0.0627, 0.9869], ["Al", 0.6084, 0.5244, 0.7677], ["O", 0.6315, 0.6254, 0.1604], ["O", 0.5774, 0.8561, 0.2273], ["Al", 0.9088, 0.7546, 0.3588], ["Al", 0.2621, 0.1517, 0.9395], ["Al", 0.5546, 0.4374, 0.5085], ["Zr", 0.1093, 0.6837, 0.6025], ["O", 0.411, 0.1338, 0.2454], ["Al", 0.5303, 0.5328, 0.0399], ["O", 0.5081, 0.632, 0.7145], ["O", 0.5007, 0.492, 0.3611], ["O", 0.3716, 0.8778, 0.8314], ["O", 0.5364, 0.695, 0.97], ["Zr", 0.8115, 0.959, 0.0034], ["O", 0.1753, 0.3207, 0.6259], ["O", 0.7678, 0.0098, 0.1812], ["Al", 0.7529, 0.1871, 0.7686], ["O", 0.7734, 0.2858, 0.2325], ["O", 0.305, 0.3958, 0.8093], ["O", 0.1105, 0.4798, 0.932], ["O", 0.9269, 0.6506, 0.4756], ["O", 0.6129, 0.0862, 0.34], ["O", 0.4093, 0.9682, 0.4528], ["O", 0.6691, 0.5654, 0.4941], ["Zr", 0.5487, 0.0309, 0.8717], ["O", 0.8453, 0.4364, 0.5967], ["O", 0.3999, 0.4394, 0.5862], ["O", 0.5971, 0.1695, 0.7488], ["O", 0.1307, 0.2164, 0.882], ["Al", 0.6548, 0.8551, 0.6131], ["O", 0.3374, 0.6402, 0.8629], ["O", 0.9649, 0.9227, 0.6581], ["O", 0.5885, 0.2871, 0.4493], ["Zr", 0.9089, 0.0416, 0.5342], ["Al", 0.7053, 0.2216, 0.3681], ["O", 0.9627, 0.3069, 0.0889], ["O", 0.7275, 0.9871, 0.5415], ["Zr", 0.5492, 0.0398, 0.1577], ["O", 0.5945, 0.3989, 0.6658], ["Al", 0.8905, 0.7893, 0.7338], ["O", 0.7579, 0.5621, 0.7698], ["O", 0.6216, 0.1603, 0.0328], ["Al", 0.0028, 0.463, 0.0572], ["O", 0.2429, 0.5797, 0.6482], ["O", 0.3801, 0.1869, 0.6114], ["Zr", 0.0644, 0.5473, 0.3396], ["O", 0.8654, 0.1871, 0.6541], ["O", 0.0591, 0.1505, 0.5236], ["O", 0.2615, 0.8154, 0.5766], ["O", 0.4001, 0.6907, 0.3262], ["O", 0.266, 0.1852, 0.4225], ["O", 0.2446, 0.7589, 0.0617], ["Al", 0.2644, 0.8988, 0.7128], ["O", 0.8533, 0.5106, 0.0635], ["O", 0.4173, 0.9828, 0.0429], ["O", 0.7488, 0.051, 0.854], ["O", 0.9618, 0.6545, 0.7078], ["O", 0.2212, 0.9401, 0.2781], ["Al", 0.8098, 0.6464, 0.1483], ["Al", 0.364, 0.5404, 0.7344], ["Al", 0.621, 0.7767, 0.0833], ["Zr", 0.7327, 0.323, 0.0537], ["O", 0.5943, 0.8095, 0.4713], ["O", 0.1989, 0.9978, 0.9474], ["Al", 0.0575, 0.1854, 0.0549], ["Zr", 0.2189, 0.1155, 0.2588], ["O", 0.1359, 0.8228, 0.7796], ["Al", 0.9268, 0.2496, 0.2673], ["O", 0.1998, 0.0426, 0.6926], ["Al", 0.2129, 0.1671, 0.5824], ["O", 0.4032, 0.1595, 0.8731], ["O", 0.7812, 0.7772, 0.0614], ["O", 0.9837, 0.3734, 0.3602], ["Al", 0.4739, 0.747, 0.8282], ["Zr", 0.5888, 0.6659, 0.3554], ["O", 0.5223, 0.4585, 0.8884], ["Al", 0.8057, 0.5974, 0.5841], ["O", 0.9031, 0.9117, 0.3885], ["O", 0.8465, 0.1718, 0.404], ["O", 0.2191, 0.1997, 0.0879], ["O", 0.2474, 0.4749, 0.3716], ["O", 0.7604, 0.7408, 0.309], ["O", 0.1161, 0.5184, 0.1586], ["O", 0.5753, 0.8745, 0.7543], ["Zr", 0.2471, 0.5881, 0.0179], ["O", 0.1429, 0.7129, 0.4073], ["O", 0.9125, 0.8611, 0.8757], ["O", 0.7692, 0.7569, 0.6392], ["Al", 0.8555, 0.4416, 0.7635], ["Zr", 0.7189, 0.9293, 0.3476], ["Al", 0.1428, 0.366, 0.8077], ["O", 0.3837, 0.527, 0.1225], ["O", 0.7814, 0.3232, 0.8589], ["O", 0.6024, 0.4072, 0.0984], ["Zr", 0.9864, 0.3288, 0.561], ["O", 0.0404, 0.1476, 0.2256], ["O", 0.949, 0.6605, 0.2332], ["Zr", 0.4539, 0.2933, 0.7426]]}, "run_times": ["r²SCAN and HSE06 on the channel in our DFT code, 2 runs (3 to 12 atoms): 10 to 58 s each on 16 vCPUs (AMD EPYC).", "melt, quench and vibrations of the glass with PET-MAD, 6 runs (108 atoms): 985 to 3,198 s each on 4 vCPUs (AMD EPYC, Intel Xeon).", "r²SCAN relaxation of the glass in our DFT code, 6 runs (108 atoms): 69 to 282 s each on 16 vCPUs (AMD EPYC, Intel Xeon).", "levels of the glass in our DFT code, once with HSE06 and twice with dielectric-dependent PBE0, 6 runs (108 atoms): 236 to 320 s each on 16 vCPUs (AMD EPYC).", "melt and quench of the film with PET-MAD, 16 runs (147 atoms): 2,376 to 3,524 s each on 4 vCPUs (AMD EPYC).", "relaxation of the sheet on the film with PET-MAD and D3, 16 runs (183 atoms): 466 to 1,079 s each on 4 vCPUs (AMD EPYC).", "r²SCAN+rVV10 relaxation of the stack in our DFT code, 16 runs (183 atoms): 92 to 202 s each on 16 vCPUs (AMD EPYC, Intel Xeon)."]}